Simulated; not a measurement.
{"reaction": "Y(acnac)3 → Y(acnac)2 + acnac", "what": "Loss of acnac from tris(4-methylamino-3-penten-2-onato)yttrium as a radical, in the gas", "ligands": {"acnac": "4-methylamino-3-penten-2-onato"}, "about": "Each species is calculated as one uncharged molecule in vacuum, in its lowest form found, whatever its form in a real solid, liquid or vapour. Molecules are chosen to fill series, and some have never been made.", "series": ["Loss of acnac from M(acnac)3 as a radical, in the gas", "Loss of X from YX3 as a radical, in the gas"], "method": {"program": "The DFT code, in Gaussian basis sets, with all electrons and scalar relativity (X2C).", "structures": "Shapes, conformers and spins were searched with the learned potential OrbMol-v2. The lowest few of each spin were then relaxed in PBE0-D3(BJ), which also gave the harmonic vibrations. That used x2c-TZVPPall on C and H, and the energies' basis on other atoms.", "energies": "Single points on those structures, each with a search for lower electronic states, in x2c-TZVPPall (quadruple zeta from K on) with added diffuse functions, and with no counterpoise correction. Open shells are unrestricted, and so is a singlet where that lowers it. Each species has the spin that is lowest in ωB97M-V, which is the main method. ωB97M(2) is a double hybrid. Its second-order term can fail badly for a partly filled d shell, above all in the first row.", "thermal_terms": "An ideal gas at 1 bar, of rigid rotors with PBE0-D3(BJ)'s unscaled harmonic vibrations. The entropy of modes under about 100 cm⁻¹ is damped by Grimme's formula. Only one conformer counts, so entropies and free energies of floppy molecules are rough. All the methods share these terms, and the spin–orbit shift.", "charges_and_bond_orders": "Intrinsic charges and spin populations come from the DFT code's own form of intrinsic atomic orbitals, and bond orders are Wiberg–Mayer indices in similar orbitals.", "spin_orbit_coupling": "Its shift is that of self-consistent two-component PBE0, in a triple-zeta basis with spin–orbit core potentials on heavy atoms. A light degenerate radical has its first-order lowering instead, and a free F, Cl or Br atom has its hydride's shift plus that lowering (an atom's from the DFT code's built-in PBE atom)."}, "check_against_measurements": "This reaction counts as unchecked, as the check had too few cases like it. On 30 measured transition metals' bond enthalpies (nearly all to F, Cl or methyl, and none of them to Zr or Hf), ωB97M-V is off by a mean of 18 kJ/mol (4.8%), and passes the marks that were set beforehand.", "check_of_the_search": "Of 139 random reactions that were searched again, with 2.5 times the effort and other random starts, 0 of 263 species and 2 of 32 saddles came out over 4 kJ/mol lower. The largest fall in a barrier was 41 kJ/mol (13%). The reaction enthalpies moved by a mean of 0.1 kJ/mol (0.04%). That leaves out 1 whose repeat hadn't ended.", "doubts": ["Some of these results are doubtful; see the notes after them."], "products_less_reactants": {"enthalpy_at_298_K_kJ_per_mol": {"ωB97M-V": 519.2, "PBE0-D3(BJ)": 454.3, "r²SCAN-D4": 441.2, "ωB97M(2)": 514.6}, "agreement": "The 4 values agree on its sign. They span 78 kJ/mol, or 15% of ωB97M-V's.", "its_parts_kJ_per_mol": {"ωB97M-V electronic energy": 536.4, "spin–orbit shift": -0.1, "PBE0-D3(BJ) zero-point energy": -17.7, "heating to 298 K": 0.6}, "PBE0-D3(BJ)_entropy_at_298_K_J_per_mol_K": 218, "ωB97M-V_Gibbs_energy_at_1_bar_kJ_per_mol": {"298 K": 454, "500 K": 408, "700 K": 363}, "D3(BJ)_dispersion's_part_of_PBE0's_value_kJ_per_mol": 36.6}, "the_broken_bond_in_PBE0-D3(BJ)": {"ligand": "acnac", "binds": "by 2 of its 2 possible donor atoms", "distances_Å": {"Y–N": 2.41, "Y–O": 2.22}, "sum_of_those_bonds'_orders": 0.84, "ligand's_intrinsic_charge_e": -0.48, "ligand's_Bader_charge_e": -0.77, "electronic_energy_to_part_the_unrelaxed_fragments_kJ_per_mol": 577, "their_relaxation_afterwards_kJ_per_mol": {"the rest": -52, "the ligand": -55}}, "ceilings_on_the_rate": {"method": "A rough ceiling, as no path was searched: the equilibrium constant, times the rate at which the two products would rejoin if every collision of hard spheres 5 Å across did so, and at most kT/h. A barrier to rejoining, a change of spin or the need to line up makes the real rate lower, perhaps by powers of ten. It's the forward rate alone, in the high-pressure limit, so a small molecule at a reactor's pressure can be far slower, and a surface far faster. The rates aren't checked against measurements, and an error of 10 kJ/mol changes one 8-fold at 300 °C. The methods share their entropies, whose error can be tenfold too, and isn't in the spread.", "200 °C": {"log10_of_the_rate_per_s": {"ωB97M-V": -36.1, "PBE0-D3(BJ)": -29.0, "r²SCAN-D4": -27.5, "ωB97M(2)": -35.6}, "spread_across_methods_in_powers_of_ten": 8.6, "in_ωB97M-V": {"set_by": "the products' parting", "ΔH_kJ_per_mol": 518, "log10_of_the_prefactor_of_exp(−ΔH/RT)_per_s": 21.1}}, "300 °C": {"log10_of_the_rate_per_s": {"ωB97M-V": -26.1, "PBE0-D3(BJ)": -20.2, "r²SCAN-D4": -19.0, "ωB97M(2)": -25.7}, "spread_across_methods_in_powers_of_ten": 7.1, "in_ωB97M-V": {"set_by": "the products' parting", "ΔH_kJ_per_mol": 517, "log10_of_the_prefactor_of_exp(−ΔH/RT)_per_s": 21.0}}, "400 °C": {"log10_of_the_rate_per_s": {"ωB97M-V": -19.1, "PBE0-D3(BJ)": -14.0, "r²SCAN-D4": -13.0, "ωB97M(2)": -18.7}, "spread_across_methods_in_powers_of_ten": 6.1, "in_ωB97M-V": {"set_by": "the products' parting", "ΔH_kJ_per_mol": 516, "log10_of_the_prefactor_of_exp(−ΔH/RT)_per_s": 21.0}}}, "species": [{"species": "Y(acnac)3", "name": "tris(4-methylamino-3-penten-2-onato)yttrium", "formula": "C18H30N3O3Y", "spin": "singlet", "starts_relaxed": {"by the learned potential": 36, "by DFT, until clearly higher": 3}, "in_PBE0-D3(BJ)": {"bonds_to_the_centre": [{"ligand": "acnac", "count": 1, "binds": "by 2 of its 2 possible donor atoms", "distances_Å": {"Y–N": 2.389, "Y–O": 2.192}, "sum_of_those_bonds'_orders": 0.9, "ligand's_intrinsic_charge_e": -0.43}, {"ligand": "acnac", "count": 1, "binds": "by 2 of its 2 possible donor atoms", "distances_Å": {"Y–N": 2.39, "Y–O": 2.212}, "sum_of_those_bonds'_orders": 0.86, "ligand's_intrinsic_charge_e": -0.45}, {"ligand": "acnac", "count": 1, "binds": "by 2 of its 2 possible donor atoms", "distances_Å": {"Y–N": 2.41, "Y–O": 2.22}, "sum_of_those_bonds'_orders": 0.84, "ligand's_intrinsic_charge_e": -0.48}], "angles_degrees": {"N–Y–N": [87, 98, 167], "N–Y–O": [76, 77, 90, 91, 94, 99, 100, 156], "O–Y–O": [87, 109, 164]}, "centre's_charge_e": {"intrinsic": 1.36, "Bader": 2.28}, "dipole_moment_D": 2.13, "highest_filled_level_eV": -5.68, "orbital_gap_eV": 4.81, "zero_point_energy_kJ_per_mol": 1204.0, "entropy_at_298_K_J_per_mol_K": 818, "strongest_harmonic_infrared_bands_[cm⁻¹,km/mol]": [[1460, 315], [1527, 276], [1574, 1543], [1647, 1054], [3007, 169]], "atoms_Å": "Y 0.000 0.000 0.000; C 0.837 1.274 -4.452; C 0.597 0.443 -3.222; N -0.012 0.958 -2.189; C -0.520 2.310 -2.283; C 1.048 -0.906 -3.285; C 0.762 -1.919 -2.388; C 1.202 -3.320 -2.690; O 0.120 -1.765 -1.294; H 1.456 0.744 -5.172; H -0.111 1.523 -4.936; H 1.321 2.218 -4.194; H -1.106 2.479 -3.192; H 0.286 3.052 -2.257; H -1.175 2.504 -1.433; H 1.583 -1.189 -4.181; H 1.721 -3.403 -3.643; H 0.328 -3.976 -2.695; H 1.859 -3.668 -1.890; C -1.676 -1.653 4.147; C -1.613 -0.957 2.817; N -0.531 -1.033 2.088; C 0.582 -1.821 2.584; C -2.783 -0.248 2.429; C -2.996 0.407 1.231; C -4.321 1.058 0.966; O -2.132 0.510 0.297; H -2.632 -1.487 4.638; H -0.879 -1.302 4.806; H -1.531 -2.729 4.024; H 0.319 -2.877 2.709; H 0.960 -1.454 3.545; H 1.411 -1.771 1.876; H -3.605 -0.261 3.131; H -4.754 0.629 0.059; H -4.167 2.122 0.773; H -5.021 0.939 1.791; C 1.905 4.259 0.828; C 1.740 2.799 0.507; N 0.639 2.171 0.829; C -0.357 2.888 1.602; C 2.846 2.173 -0.127; C 3.052 0.809 -0.244; C 4.343 0.299 -0.811; O 2.215 -0.085 0.116; H 1.986 4.406 1.909; H 1.041 4.838 0.494; H 2.803 4.663 0.366; H -1.096 2.184 1.983; H 0.074 3.411 2.461; H -0.894 3.629 0.998; H 3.657 2.818 -0.433; H 5.036 1.098 -1.069; H 4.813 -0.372 -0.090; H 4.121 -0.292 -1.704"}}, {"species": "Y(acnac)2", "name": "bis(4-methylamino-3-penten-2-onato)yttrium", "formula": "C12H20N2O2Y", "spin": "doublet", "⟨S²⟩_in_ωB97M-V": 0.768, "starts_relaxed": {"by the learned potential": 32, "by DFT, until clearly higher": 2}, "in_PBE0-D3(BJ)": {"bonds_to_the_centre": [{"ligand": "acnac", "count": 2, "binds": "by 2 of its 2 possible donor atoms", "distances_Å": {"Y–N": 2.241, "Y–O": 2.133}, "sum_of_those_bonds'_orders": 1.23, "ligand's_intrinsic_charge_e": -0.64}], "angles_degrees": {"N–Y–N": [109], "N–Y–O": [84, 122, 123], "O–Y–O": [136]}, "centre's_charge_e": {"intrinsic": 1.28, "Bader": 2.1}, "centre's_intrinsic_spin_population": 0.33, "dipole_moment_D": 1.97, "highest_filled_level_eV": -2.86, "orbital_gap_eV": 1.56, "zero_point_energy_kJ_per_mol": 795.1, "entropy_at_298_K_J_per_mol_K": 632, "strongest_harmonic_infrared_bands_[cm⁻¹,km/mol]": [[647, 545], [833, 868], [1279, 1283], [1358, 1374], [3034, 426]], "atoms_Å": "Y 0.000 0.000 0.000; C 0.286 -3.900 -2.454; C 0.655 -2.738 -1.580; N -0.282 -1.845 -1.241; C -1.630 -2.028 -1.737; C 2.002 -2.658 -1.154; C 2.619 -1.709 -0.355; C 4.071 -1.829 -0.022; O 2.020 -0.669 0.153; H -0.102 -3.567 -3.421; H -0.497 -4.512 -1.996; H 1.148 -4.537 -2.638; H -2.266 -1.209 -1.381; H -1.686 -2.016 -2.832; H -2.089 -2.960 -1.391; H 2.643 -3.458 -1.499; H 4.605 -0.938 -0.366; H 4.528 -2.710 -0.470; H 4.201 -1.874 1.063; C -1.790 3.816 -1.887; C -1.520 2.694 -0.928; N -0.579 1.790 -1.219; C 0.151 1.920 -2.463; C -2.294 2.663 0.256; C -2.264 1.758 1.304; C -3.179 1.926 2.475; O -1.476 0.722 1.363; H -2.096 3.439 -2.868; H -0.896 4.425 -2.051; H -2.577 4.466 -1.514; H 0.873 1.100 -2.553; H -0.498 1.865 -3.345; H 0.721 2.853 -2.528; H -3.011 3.466 0.359; H -3.817 2.803 2.380; H -3.808 1.038 2.584; H -2.592 2.011 3.394"}}, {"species": "acnac", "name": "the neutral radical of the 4-methylamino-3-penten-2-onato ligand", "formula": "C6H10NO", "smiles": "C[N]C(C)=CC(C)=O", "spin": "doublet", "⟨S²⟩_in_ωB97M-V": 0.788}], "notes_on_the_results": {"doubts": ["Without the double hybrid the functionals' values of the reaction energy still span 78 kJ/mol, and no CCSD(T) decides between them."]}, "run_times": ["search over shapes, conformers and spins, with the learned potential OrbMol-v2, 3 runs (18 to 55 atoms): 53 to 882 s each on 4 vCPUs (AMD EPYC, Intel Xeon).", "PBE0-D3(BJ) relaxations and vibrations, in the DFT code (55 atoms): 2,518 s on 32 vCPUs (AMD EPYC).", "single points in four functionals, with PBE0's charges and bond orders, in the DFT code (55 atoms): 632 s on 32 vCPUs (AMD EPYC).", "PBE0-D3(BJ) relaxations and vibrations, in the DFT code (37 atoms): 1,474 s on 16 vCPUs (AMD EPYC).", "single points in four functionals, with PBE0's charges and bond orders, in the DFT code (37 atoms): 525 s on 16 vCPUs (AMD EPYC).", "PBE0-D3(BJ) relaxations and vibrations, in the DFT code (18 atoms): 93 s on 8 vCPUs (AMD EPYC).", "single points in four functionals, with PBE0's charges and bond orders, in the DFT code (18 atoms): 47 s on 8 vCPUs (AMD EPYC).", "PBE0 single points without and with spin–orbit coupling, in the DFT code, 2 runs (37 to 55 atoms): 90 to 688 s each on 16 vCPUs (AMD EPYC).", "PBE0 single points without and with spin–orbit coupling, in the DFT code (18 atoms): 147 s on 4 vCPUs (AMD EPYC).", "PBE0-D3(BJ) single points of the two unrelaxed fragments, in the DFT code (37 atoms): 54 s on 16 vCPUs (AMD EPYC)."]}